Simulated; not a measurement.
{"formula": "Sc4SeS5", "space_group": "C2/m", "property": "point defect", "of": {"defect": "F on Se's site"}, "method": {"name": "DD-RSH-CAM supercell at one k-point, with the atoms held where r²SCAN left them after a search in PBEsol, and corrected for its size", "program": "VASP 6.6.1, with our DFT code for the band gap and the permittivities, and pydefect 0.10.1 for the correction", "known_error": "Seventeen donors' levels were 0.19 eV from measured ones on average, but the six deeper than 0.1 eV were 0.4 off and the worst 1.7."}, "notes": ["Those differ slightly, which adds to the error of any difference between the runs, and can by itself fail a check.", "Only the nearest neighbours are listed, so longer bonds may be left out.", "A shallow level's depth isn't the hybrid's own, since the model takes its mass and permittivity from the study in r²SCAN."], "caution": "Some of these results are doubtful; see the notes after them.", "structure": {"cell": {"a": 16.132, "b": 3.732, "c": 7.65, "beta": 105.49}, "sites": [["Sc", "4i", 0.1809, 0, 0.1175], ["Sc", "4i", 0.495, 0, 0.7297], ["Se", "2a", 0, 0, 0], ["S", "2c", 0, 0, 0.5], ["S", "4i", 0.3386, 0, 0.1343], ["S", "4i", 0.3379, 0, 0.674]], "relaxed_in": "r²SCAN", "starting_structure": "a calculated one from the Alexandria database"}, "values": {"host_band_gap_eV": 1.28, "stable_charges": [1, 0], "transition_levels": [{"charges": "+1/0", "above_valence_band_eV": 1.26, "below_conduction_band_eV": 0.02, "kind": "shallow donor"}]}, "ground_state": {"method": "r²SCAN", "program": "our DFT code", "energy_above_hull_meV_per_atom": 95, "magnetic_order": "none"}, "notes_on_the_results": {"notes": ["Charges from +1 to −1 were calculated, in a supercell of 50 atoms whose images lie 9.8 Å apart. There, at one mean-value k-point, away from Γ, VASP relaxed eleven defect structures with PBEsol, and then, with r²SCAN, the best at each charge that the defect held. A relaxation stops, often at its first step in the second functional, once it is predicted to gain under 4 meV more in the first or 8 meV in the second, and that gain is counted. One that runs out of steps may have up to 50 meV left. The size correction (after Kumagai and Oba) uses a static permittivity of 14 to 21 by axis, from our DFT code's perturbation theory with r²SCAN. That functional gives this crystal a direct gap of only 0.44 eV, so the permittivity is a rough one, from a coarse k-mesh that avoids the points of high symmetry.", "VASP then ran DD-RSH-CAM on two of the defect's structures and on the perfect cell, with the atoms held. Those are the states that were stable in r²SCAN or might become so, and the hybrid hasn't tested any other charge. The valence-band top is the perfect cell's highest level, moved by r²SCAN's step from its k-point to the true top, and the gap of 1.3 eV is DD-RSH-CAM's by our DFT code. DD-RSH-CAM's share of exact exchange falls from 100% at short range to 14% at long range, which is the inverse of the crystal's electronic permittivity, and is half way between at 0.4 Å.", "As the Fermi level rises through the gap, the defect's charge goes from +1 to 0. (+1/0) is shallow: no deeper state of its electron was found, and a hydrogen-like model with a calculated band mass of 0.44 free-electron masses binds it by roughly 0.018 eV. No negative state was found to be stable in the gap.", "Counting from the valence-band top, the study from r²SCAN's energies, in HSE06's gap of 1.0 eV, has (+1/0) shallow, about 0.018 eV from the conduction-band bottom by a hydrogen-like model.", "At a charge of +1, it has 3 Sc at 2.16 to 2.48 Å, where Se had 6 Sc at 2.77 to 2.82 Å (of which 3 Sc are now 3.40 to 3.61 Å away), and lies 0.9 Å off the site.", "In DD-RSH-CAM some of the charge is in a band at a charge of 0, so that state is left out.", "At a charge of −1 the extra electrons spread widely from each of the search's usual starting structures that settled in PBEsol, whose conduction band lies too low. So four distorted starting structures were relaxed again at a k-point where that band lies 0.26 eV higher. None gave a settled structure with those electrons localised in the gap. A DX centre isn't ruled out.", "These further numbers aren't settled. A state at a charge of 0 isn't counted, since some of the charge is in a band. If it is counted, then by DD-RSH-CAM's own states, at +1 and 0, (+1/0) lies 0.28 eV inside the conduction band. The energy of so spread an electron depends on the cell. At its one k-point, the perfect crystal's lowest empty level lies 0.75 eV above the conduction-band bottom, and the electron gains up to 0.24 eV by exchange with itself.", "The remaining notes are on the crystal's structure and ground state.", "In r²SCAN, a gap as narrow as this crystal's is often half the real one, or less."]}, "run_times": {"this_property": ["Our DFT code, r²SCAN DFPT permittivity and Born charges with their ground state (10 atoms, 200 k-points, further k-points of its own for the field's response): 59 s on 16 vCPUs (AMD EPYC).", "Our DFT code, RPA@r²SCAN dielectric matrix at one q-point with its ground state (10 atoms, 3 k-points, 926 empty bands, 150 eV screening cutoff): 13 s on 16 vCPUs (AMD EPYC).", "Our DFT code, DD-RSH-CAM single point (10 atoms, 80 k-points): 1.8 min on 16 vCPUs (AMD EPYC).", "Our DFT code, DD-RSH-CAM's screened stand-in single point with band energies (10 atoms, 80 k-points, bands at 2 k-points): 2.9 min on 16 vCPUs (AMD EPYC).", "Our DFT code, r²SCAN single point (10 atoms, 36 k-points): 7 s on 4 vCPUs (AMD EPYC).", "Our DFT code, HSE06 single point with band energies (10 atoms, 80 k-points, bands at 2 k-points): 2.3 min on 16 vCPUs (AMD EPYC).", "Our DFT code, r²SCAN single point with band energies (10 atoms, 96 k-points, bands at 4 k-points): 12 s on 4 vCPUs (AMD EPYC).", "Our DFT code, r²SCAN DFPT permittivity and Born charges with their ground state (10 atoms, 36 k-points): 82 s on 16 vCPUs (AMD EPYC).", "Our DFT code, r²SCAN DFPT Γ-point phonons with their ground state (10 atoms, 36 k-points): 5.0 min on 16 vCPUs (AMD EPYC).", "pydefect, finite-size charge corrections, 12 runs: 2 to 3 s each on 4 vCPUs, summing to 33 s.", "Its runs, timed or not, include those on the perfect crystal, and the semilocal search for the defect's structures."]}}